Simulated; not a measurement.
{"formula": "CeVI6", "space_group": "P-31m", "property": "band gap", "method": {"name": "HSE06, without phonons or spin–orbit coupling", "program": "dft", "known_error": "In our tests on 44 magnetic insulators of 3d metals, HSE06 missed the measured gap, mostly an edge of absorption, by 0.7 eV on average, and was usually too wide."}, "notes": ["The least direct gap is taken within one spin.", "Spin–orbit coupling, which is left out, may narrow this gap.", "In our tests on 207 iodides, it took 0.2 eV off the gap in the median, and up to 0.5.", "HSE06's band edges were sought on its k-mesh, at points where the ground state's bands lie at or near their edges, and where its own levels pointed to a narrower gap. So a place that symmetry doesn't fix is usually taken from those bands, and is only rough.", "HSE06 can hold up moments and open a false gap in a compound that is really a metal, as many with one d electron or a mixed valence are.", "Coordinates of k are in the reciprocal axes of the conventional cell.", "The remaining notes are on the crystal's structure and ground state.", "r²SCAN leaves the 4f electron of trivalent Ce at the Fermi level, which can make an insulator a metal. A partly filled 4f shell has several states in r²SCAN, and a calculation can end in one that is up to 0.1 eV per atom above the lowest.", "r²SCAN+U+rVV10 can choose the wrong magnetic order, or give one to a crystal that really has none."], "values": {"band_gap_eV": 0.55, "gap_type": "indirect, but nearly direct", "valence_top_at": "Γ", "conduction_bottom_at": "near k = (0.33, 0.33, 0.02)", "least_direct_gap_eV": 0.58, "least_direct_gap_at": "Γ", "band_gap_with_spin_orbit_eV": null, "sizes_of_the_largest_moments_within_atomic_spheres_μB": {"V": 2.09, "Ce": 0.94}}, "structure": {"cell": {"a": 7.248, "c": 7.088}, "sites": [["Ce", "1a", 0, 0, 0], ["V", "1b", 0, 0, 0.5], ["I", "6k", 0.3234, 0, 0.2691]], "relaxed_in": "r²SCAN+U+rVV10 (U = 1 eV on V)", "starting_structure": "a calculated one from the Alexandria database"}, "ground_state": {"method": "r²SCAN+U+rVV10", "program": "dft", "energy_above_hull_meV_per_atom": 53, "band_gap_eV": 0.44, "band_gap_with_spin_orbit_eV": 0.47, "magnetic_order": "ferromagnetic"}, "notes_on_the_results": {"notes": ["Both edges belong to the majority spin.", "HSE06 with spin–orbit coupling isn't set up here for magnets. The change that the coupling makes in r²SCAN+U+rVV10 would leave a gap of 0.58 eV, but what it does to this partly filled shell there needn't hold in HSE06.", "The remaining notes are on the crystal's structure and ground state.", "The crystal's relaxation began in space group C2/m with 8 atoms in the primitive cell, and ended within 0.03 Å of the higher symmetry of space group P-31m."]}, "run_times": {"this_property": ["HSE06 single point with band energies, with its SCF unconverged (8 atoms, 3×3×3 k-mesh, bands at 6 k-points, spin-polarised): 38 s on 16 vCPUs (AMD EPYC).", "HSE06 single point with band energies, 2 runs (8 atoms, 3×3×3 k-mesh, bands at 6 k-points, spin-polarised): 5.8 to 12 min each on 16 vCPUs.", "PBEsol+U single point, 2 runs (8 atoms, 8 k-points, spin-polarised): 17 s to 2.5 min each on 4 vCPUs (Intel Xeon).", "PBEsol+U search for the lowest filling of the orbitals (8 atoms, 8 k-points, spin-polarised, light settings): 2.0 min on 4 vCPUs (Intel Xeon).", "Together these used 5.2 vCPU-hours."]}}